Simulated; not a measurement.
{"formula": "Rh2MnSn", "space_group": "Fm-3m", "property": "relaxed structure and ground state", "method": {"name": "r²SCAN+D3", "program": "dft", "in_general": "The crystal is relaxed with density functional theory in a plane-wave PAW code, using r²SCAN+D3, with spin. That is r²SCAN, a meta-GGA functional, with the D3(BJ) correction for dispersion forces. DFT starts from a learned potential's guess (PET-MAD or PET-OMat) where that lies near the starting structure, and from the starting structure too where the guess goes far. A few collinear magnetic orders are tried wherever a moment survives, and the relaxation keeps the starting symmetry unless such an order lowers it. All this is at 0 K, for perfectly ordered crystals, without zero-point energy, spin–orbit coupling or a Hubbard U. D3 adds an attraction between pairs of atoms, whose strength goes by their elements and their numbers of neighbours. It is used with Becke–Johnson damping and without its three-body term. D4 has one, but its pair terms differ too, since they depend on charges and have other fitted numbers. In the binding between layers, chains or molecules, that difference outweighed the triples in about half of 38 crystals that we compared. For some elements the pairs' strength can change abruptly with the number of neighbours, which put steps of up to 75 meV per atom in the energies of their measured crystals as we scaled the cells. Such steps turned up with Cr, Mn, Fe, Co, Ni, Ge, Mo, Tc, Ru, Pd, In, Sn, W, Re, Tl and Pb, though seldom with some of them.", "caveats": ["Grey tin, the reference for Sn, really lies about 0.02 eV per atom below white tin, the metal (Mehl et al., arXiv:2010.07168), and r²SCAN makes that 0.13. So a metal's formation energy can be about 0.1 eV too high for each Sn atom, as our fit to measured intermetallics also finds, with a wide scatter. That changes its energy above competing phases only as far as elemental Sn is one of those competing phases.", "In our tests, without D3, r²SCAN made most magnetic metals' net moments too large, a few by over half. A weak moment can be several times too large, and even a large one may not be real."]}, "notes": ["Grey tin, the reference for Sn, really lies about 0.02 eV per atom below white tin, the metal (Mehl et al., arXiv:2010.07168), and r²SCAN makes that 0.13. So a metal's formation energy can be about 0.1 eV too high for each Sn atom, as our fit to measured intermetallics also finds, with a wide scatter. That changes its energy above competing phases only as far as elemental Sn is one of those competing phases.", "In our tests, without D3, r²SCAN made most magnetic metals' net moments too large, a few by over half. A weak moment can be several times too large, and even a large one may not be real.", "The dispersion term of r²SCAN+D3 can change abruptly with an atom's number of neighbours. As we scaled measured crystals' cells, this put steps of up to 75 meV per atom in the energies of some with Mn, and of up to 6 meV per atom in the energies of some with Sn. We didn't check this crystal or its elements' references for such a step. One could make its cell and energy wrong."], "values": {"volume_Å3_per_atom": 15.07, "density_g_per_cm3": 10.45, "formation_energy_eV_per_atom": -0.62, "band_gap_eV": 0.0, "magnetic_order": "ferromagnetic", "net_spin_moment_μB_per_formula_unit": 5.02, "largest_atomic_spin_moment_μB": 3.99}, "structure": {"cell": {"a": 6.224}, "sites": [["Rh", "8c", 0.25, 0.25, 0.25], ["Mn", "4a", 0, 0, 0], ["Sn", "4b", 0.5, 0.5, 0.5]], "relaxed_in": "r²SCAN+D3", "starting_structure": "a measured one from the Crystallography Open Database", "before_relaxation": {"space_group": "Fm-3m", "cell": {"a": 6.242}, "sites": [["Rh", "8c", 0.25, 0.25, 0.25], ["Mn", "4a", 0, 0, 0], ["Sn", "4b", 0.5, 0.5, 0.5]]}}, "measured": ["Measured at an unlisted temperature: a = 6.242 Å (Suits, Solid State Communications 18, 423, 1976; COD 1539535). The relaxed volume is 0.9% smaller."], "notes_on_the_results": {"notes": ["Relaxed Rh₂MnSn: space group Fm-3m, 4 atoms in the primitive cell, 15.07 Å³ per atom, 10.45 g/cm³", "Neighbours: Rh has 4 Mn at 2.70 Å, 4 Sn at 2.70 Å and 6 Rh at 3.11 Å. Mn has 8 Rh at 2.70 Å and 6 Sn at 3.11 Å. Sn has 8 Rh at 2.70 Å and 6 Mn at 3.11 Å.", "Formation energy: −0.620 eV per atom, from fcc Rh (space group Fm-3m), antiferromagnetic δ-Mn (space group Im-3m, not its usual form) and grey Sn (space group Fd-3m).", "Magnetism: ferromagnetic, with a net moment of 5.02 μB per formula unit (μ₀M = 0.970 T). The moments within atomic spheres, whose radii are about 0.4 of each atom's shortest bond and so grow with it, are Rh 0.52, Mn 3.99 μB.", "This is the lowest state found from six collinear starts. On the structure relaxed from parallel spins, rougher runs with fewer k-points give the states these energies in meV per Mn, by the share of Mn–Mn pairs that are opposed: parallel, 0; 1/4 at 4.40 Å and half at 6.22 Å, +87; 2/3 at 4.40 Å and 1/3 at 6.22 Å, +116; half at 4.40 Å and all at 6.22 Å, +117. With each relaxed and with the full k-points, the best other state (2/3 at 4.40 Å and none at 6.22 Å) lies 59 meV per Mn higher. The list leaves out further states, from +122 up.", "Band gap (r²SCAN+D3): none, so it is a metal. The density of states at the Fermi level, averaged over about 0.1 eV, is 0.29 per eV per atom. Its spin polarisation is 61%, in favour of the majority spin."]}, "run_times": {"this_calculation": ["r²SCAN+D3 single point, 7 runs (spin-polarised): from 5 s (4 atoms, 5×5×5 k-mesh) to 26 s (8 atoms, 720 k-points) on 4 vCPUs (Intel Xeon), summing to 93 s.", "r²SCAN+D3 relaxation (4 atoms, 9×9×9 k-mesh, spin-polarised, 5 steps): 10 s on 4 vCPUs (Intel Xeon).", "r²SCAN+D3 relaxation, 4 runs (spin-polarised): from 5 s (8 atoms, 300 k-points, 2 steps) to 9 s (8 atoms, 294 k-points, 7 steps) on 16 vCPUs (AMD EPYC), summing to 26 s.", "r²SCAN+D3 single point (4 atoms, 8×8×8 k-mesh, spin-polarised, light settings): 8 s on 4 vCPUs (Intel Xeon).", "r²SCAN+D3 single point with band energies (4 atoms, 15×15×15 k-mesh, bands at 132 k-points, spin-polarised): 32 s on 4 vCPUs (Intel Xeon).", "s-dftd3, D3 dispersion energies at several volumes (4 atoms): 1 s on 4 vCPUs (AMD EPYC).", "Together these used 17 vCPU-minutes."]}}